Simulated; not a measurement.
{"series": "The ions of Mo(NtBu)2(NMe2)ₙ, in the gas", "what_changes": "the number of NMe2 ligands, n", "about": "These values are gathered from the members' own records, and the series may have further members that aren't given here. A pair of members is compared in the methods that have both. The methods disagree on it if two put it in opposite orders, each by more than any stated margin, and it's otherwise too close to tell if one is within that margin. Signs are counted likewise. A percentage is null where the mean size is within the margin. Agreement between methods doesn't show that they're right.", "quantities": [{"quantity": "the vertical ionisation energy, in eV", "methods_and_checks": ["Single points in PySCF, in a triple-zeta basis with diffuse functions (quadruple zeta for CCSD(T)), on ωB97X-D3(BJ) structures, with a shared spin–orbit shift and, unless the value is vertical, zero-point energy. A member may never have been made. The check that follows covers only the members that are marked as within it. On 24 measured vertical ionisation energies of transition metals' compounds (d⁰ and d¹⁰ halides and oxides, metallocenes and two carbonyls), ωB97M-V is off by a mean of 0.22 eV (2.3%), which passes the limit of 5% that was set beforehand, as do its trends."], "members": [{"member": "Mo(NtBu)2", "note": "The methods disagree on the spin of Mo(NtBu)2: the singlet is lower in B2GP-PLYP-D3(BJ), by up to 0.08 eV. The relaxed Mo(NtBu)2 is taken as the triplet in every method.", "ωB97M-V": 6.41, "PBE0-D3(BJ)": 6.28, "r²SCAN-D4": 6.22, "B2GP-PLYP-D3(BJ)": 6.09}, {"member": "Mo(NtBu)2(NMe2)", "ωB97M-V": 6.9, "PBE0-D3(BJ)": 6.76, "r²SCAN-D4": 6.67, "B2GP-PLYP-D3(BJ)": 6.47}, {"member": "Mo(NtBu)2(NMe2)2", "note": "In the reference determinant of B2GP-PLYP-D3(BJ), Mo(NtBu)2(NMe2)2⁺ at the neutral's structure is a mixture of spins (⟨S²⟩ is 1.03, against 0.75 for a pure doublet), which makes B2GP-PLYP-D3(BJ) less sure.", "ωB97M-V": 7.07, "PBE0-D3(BJ)": 6.76, "r²SCAN-D4": 6.58, "B2GP-PLYP-D3(BJ)": 7.08}], "agreement": {"margin": 0.05, "all methods": {"on_each_member's_sign": {"agree": 3, "disagree": 0}, "on_each_pair's_order": {"agree": 2, "disagree": 1}}, "PBE0-D3(BJ) against ωB97M-V": {"on_each_member's_sign": {"agree": 3, "disagree": 0}, "on_each_pair's_order": {"agree": 2, "disagree": 0, "too_close_to_tell": 1}, "mean_difference": -0.193, "mean_absolute_difference_as_percent_of_the_mean_size": 2.8, "mean_absolute_difference_in_changes_between_members_as_percent_of_their_mean_size": 27.3}, "r²SCAN-D4 against ωB97M-V": {"on_each_member's_sign": {"agree": 3, "disagree": 0}, "on_each_pair's_order": {"agree": 2, "disagree": 1}, "mean_difference": -0.303, "mean_absolute_difference_as_percent_of_the_mean_size": 4.5, "mean_absolute_difference_in_changes_between_members_as_percent_of_their_mean_size": 45.5}, "B2GP-PLYP-D3(BJ) against ωB97M-V": {"on_each_member's_sign": {"agree": 3, "disagree": 0}, "on_each_pair's_order": {"agree": 3, "disagree": 0}, "mean_difference": -0.247, "mean_absolute_difference_as_percent_of_the_mean_size": 3.7, "mean_absolute_difference_in_changes_between_members_as_percent_of_their_mean_size": 66.7}}}, {"quantity": "the adiabatic ionisation energy, in eV", "methods_and_checks": ["Single points in PySCF, in a triple-zeta basis with diffuse functions (quadruple zeta for CCSD(T)), on ωB97X-D3(BJ) structures, with a shared spin–orbit shift and, unless the value is vertical, zero-point energy. A member may never have been made. Each ion has the lowest form that any start reached. Other isomers weren't searched for, and may lie lower. The check that follows covers only the members that are marked as within it. On 23 measured adiabatic ionisation energies of transition metals' compounds (small oxides, carbonyls, Cp compounds and three monofluorides), ωB97M-V is off by a mean of 0.22 eV (2.9%), which passes the limit of 5% that was set beforehand, as do its trends."], "members": [{"member": "Mo(NtBu)2", "note": "The methods disagree on the spin of Mo(NtBu)2: the singlet is lower in B2GP-PLYP-D3(BJ), by up to 0.08 eV. The relaxed Mo(NtBu)2 is taken as the triplet in every method. In B2GP-PLYP-D3(BJ) the adiabatic ionisation energy is above the vertical one, by up to 0.33 eV in electronic energy, which a method's own lowest structures and states couldn't give. These are single points on ωB97X-D3(BJ)'s, so at least one of the two values is poor there. Its own record has more doubts.", "ωB97M-V": 6.25, "PBE0-D3(BJ)": 6.14, "r²SCAN-D4": 6.13, "B2GP-PLYP-D3(BJ)": 6.45}, {"member": "Mo(NtBu)2(NMe2)", "ωB97M-V": 6.47, "PBE0-D3(BJ)": 6.28, "r²SCAN-D4": 6.22, "B2GP-PLYP-D3(BJ)": 5.94}, {"member": "Mo(NtBu)2(NMe2)2", "ωB97M-V": 6.91, "PBE0-D3(BJ)": 6.72, "r²SCAN-D4": 6.57, "B2GP-PLYP-D3(BJ)": 6.86}], "agreement": {"margin": 0.05, "all methods": {"on_each_member's_sign": {"agree": 3, "disagree": 0}, "on_each_pair's_order": {"agree": 2, "disagree": 1}}, "PBE0-D3(BJ) against ωB97M-V": {"on_each_member's_sign": {"agree": 3, "disagree": 0}, "on_each_pair's_order": {"agree": 3, "disagree": 0}, "mean_difference": -0.163, "mean_absolute_difference_as_percent_of_the_mean_size": 2.5, "mean_absolute_difference_in_changes_between_members_as_percent_of_their_mean_size": 12.1}, "r²SCAN-D4 against ωB97M-V": {"on_each_member's_sign": {"agree": 3, "disagree": 0}, "on_each_pair's_order": {"agree": 3, "disagree": 0}, "mean_difference": -0.237, "mean_absolute_difference_as_percent_of_the_mean_size": 3.6, "mean_absolute_difference_in_changes_between_members_as_percent_of_their_mean_size": 33.3}, "B2GP-PLYP-D3(BJ) against ωB97M-V": {"on_each_member's_sign": {"agree": 3, "disagree": 0}, "on_each_pair's_order": {"agree": 2, "disagree": 1}, "mean_difference": -0.127, "mean_absolute_difference_as_percent_of_the_mean_size": 4.0, "mean_absolute_difference_in_changes_between_members_as_percent_of_their_mean_size": 110.6}}}, {"quantity": "the adiabatic electron affinity, in eV", "methods_and_checks": ["Single points in PySCF, in a triple-zeta basis with diffuse functions (quadruple zeta for CCSD(T)), on ωB97X-D3(BJ) structures, with a shared spin–orbit shift and, unless the value is vertical, zero-point energy. A member may never have been made. Each ion has the lowest form that any start reached. Other isomers weren't searched for, and may lie lower. The check that follows covers only the members that are marked as within it. On 36 measured adiabatic electron affinities of transition metals' compounds (mostly oxides and carbonyls, with only two halides), ωB97M-V is off by a mean of 0.20 eV (9.8%), which passes the limit of 12% that was set beforehand, as do its trends."], "members": [{"member": "Mo(NtBu)2", "note": "The methods disagree on the spin of Mo(NtBu)2: the singlet is lower in B2GP-PLYP-D3(BJ), by up to 0.08 eV. The relaxed Mo(NtBu)2 is taken as the triplet in every method.", "ωB97M-V": 1.4, "PBE0-D3(BJ)": 1.31, "r²SCAN-D4": 1.26, "B2GP-PLYP-D3(BJ)": 1.11}, {"member": "Mo(NtBu)2(NMe2)", "ωB97M-V": 1.23, "PBE0-D3(BJ)": 0.99, "r²SCAN-D4": 0.97, "B2GP-PLYP-D3(BJ)": 1.04}, {"member": "Mo(NtBu)2(NMe2)2", "ωB97M-V": 0.53, "PBE0-D3(BJ)": 0.36, "r²SCAN-D4": 0.34, "B2GP-PLYP-D3(BJ)": 0.03}], "agreement": {"margin": 0.05, "all methods": {"on_each_member's_sign": {"agree": 2, "disagree": 0, "too_close_to_tell": 1}, "on_each_pair's_order": {"agree": 3, "disagree": 0}}, "PBE0-D3(BJ) against ωB97M-V": {"on_each_member's_sign": {"agree": 3, "disagree": 0}, "on_each_pair's_order": {"agree": 3, "disagree": 0}, "mean_difference": -0.167, "mean_absolute_difference_as_percent_of_the_mean_size": 15.8, "mean_absolute_difference_in_changes_between_members_as_percent_of_their_mean_size": 17.2}, "r²SCAN-D4 against ωB97M-V": {"on_each_member's_sign": {"agree": 3, "disagree": 0}, "on_each_pair's_order": {"agree": 3, "disagree": 0}, "mean_difference": -0.197, "mean_absolute_difference_as_percent_of_the_mean_size": 18.7, "mean_absolute_difference_in_changes_between_members_as_percent_of_their_mean_size": 13.8}, "B2GP-PLYP-D3(BJ) against ωB97M-V": {"on_each_member's_sign": {"agree": 2, "disagree": 0, "too_close_to_tell": 1}, "on_each_pair's_order": {"agree": 3, "disagree": 0}, "mean_difference": -0.327, "mean_absolute_difference_as_percent_of_the_mean_size": 31.0, "mean_absolute_difference_in_changes_between_members_as_percent_of_their_mean_size": 35.6}}}, {"quantity": "the peak of the total cross section for ionisation by electrons, in Å²", "methods_and_checks": ["The binary-encounter-Bethe (BEB) model, on PySCF's Hartree–Fock orbitals with its threshold moved to DFT's ionisation energy, or on G₀W₀'s levels from ωB97X-D3(BJ). Both have core potentials beyond Ne. On 1 measured peak cross section of a transition metal's compound, BEB on Hartree–Fock's levels is off by 0.30 Å² (2.0%), but that is too few to judge."], "members": [{"member": "Mo(NtBu)2", "note": "The methods disagree on the spin of Mo(NtBu)2: the singlet is lower in B2GP-PLYP-D3(BJ), by up to 0.08 eV. The relaxed Mo(NtBu)2 is taken as the triplet in every method.", "BEB on Hartree–Fock's levels": 29.7, "BEB on G₀W₀'s levels": 35.1}, {"member": "Mo(NtBu)2(NMe2)", "BEB on Hartree–Fock's levels": 37.2, "BEB on G₀W₀'s levels": 43.4}, {"member": "Mo(NtBu)2(NMe2)2", "BEB on Hartree–Fock's levels": 44.8, "BEB on G₀W₀'s levels": 52.5}], "agreement": {"BEB on G₀W₀'s levels against BEB on Hartree–Fock's levels": {"on_each_member's_sign": {"agree": 3, "disagree": 0}, "on_each_pair's_order": {"agree": 3, "disagree": 0}, "mean_difference": 6.43, "mean_absolute_difference_as_percent_of_the_mean_size": 17.3, "mean_absolute_difference_in_changes_between_members_as_percent_of_their_mean_size": 15.2}}}, {"quantity": "the mean static electronic polarisability, in Å³", "methods_and_checks": ["ωB97M-V without its VV10 term, in PySCF, with all electrons in x2c-TZVPPall and diffuse functions. The polarisability is the electronic part alone, from the dipole in small static fields. The check that follows covers only the members that are marked as within it. On 16 measured polarisabilities (of hydrides, halides, three metallocenes and OsO4), ωB97M-V is off by a mean of 0.31 Å³ (3.6%), which passes the limit of 6% that was set beforehand, as do its trends."], "members": [{"member": "Mo(NtBu)2", "note": "The methods disagree on the spin of Mo(NtBu)2: the singlet is lower in B2GP-PLYP-D3(BJ), by up to 0.08 eV. The relaxed Mo(NtBu)2 is taken as the triplet in every method.", "ωB97M-V": 26.3}, {"member": "Mo(NtBu)2(NMe2)", "ωB97M-V": 30.6}, {"member": "Mo(NtBu)2(NMe2)2", "ωB97M-V": 35.6}]}]}